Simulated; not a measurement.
{"series": "Ions by the loss of allyl from M(allyl)(CO), in the gas", "what_changes": "the central atom, M", "about": "These values are gathered from the members' own records, and the series may have further members that aren't given here. A pair of members is compared in the methods that have both. The methods disagree on it if two put it in opposite orders, each by more than any stated margin, and it's otherwise too close to tell if one is within that margin. Signs are counted likewise. A percentage is null where the mean size is within the margin. Agreement between methods doesn't show that they're right.", "quantities": [{"quantity": "the threshold at 0 K of dissociative attachment, with the electron on what is lost, in eV", "methods_and_checks": ["A threshold is the least energy that an electron has to bring for the parts at rest, with no barrier or resonance calculated, and a negative one means that the step gives out energy. Single points in PySCF, in a triple-zeta basis with diffuse functions (quadruple zeta for CCSD(T)), on ωB97X-D3(BJ) structures, with a shared spin–orbit shift and, unless the value is vertical, zero-point energy. A member may never have been made. Each ion has the lowest form that any start reached. Other isomers weren't searched for, and may lie lower. Thresholds of attachment aren't checked against measurements."], "members": [{"member": "e⁻ + Mo(allyl)(CO) → Mo(CO) + allyl⁻", "note": "The quartet of Mo(allyl)(CO) lies too close to its doublet to be sure of its spin. In the reference determinant of B2GP-PLYP-D3(BJ), Mo(allyl)(CO) is a mixture of spins (⟨S²⟩ is 0.90, against 0.75 for a pure doublet), which makes B2GP-PLYP-D3(BJ) less sure.", "ωB97M-V": 2.45, "PBE0-D3(BJ)": 2.46, "r²SCAN-D4": 2.45, "B2GP-PLYP-D3(BJ)": 2.89, "CCSD(T)": 2.65}, {"member": "e⁻ + Ru(allyl)(CO) → Ru(CO) + allyl⁻", "ωB97M-V": 2.36, "PBE0-D3(BJ)": 2.41, "r²SCAN-D4": 2.45, "B2GP-PLYP-D3(BJ)": 2.55, "CCSD(T)": 2.54}, {"member": "e⁻ + Co(allyl)(CO) → Co(CO) + allyl⁻", "note": "In ωB97M-V, Co(CO) is a mixture of spins (⟨S²⟩ is 0.99, against 0.75 for a pure doublet), and no energy is corrected for that.", "ωB97M-V": 2.16, "PBE0-D3(BJ)": 2.28, "r²SCAN-D4": 2.36, "B2GP-PLYP-D3(BJ)": 2.46, "CCSD(T)": 2.38}, {"member": "e⁻ + Rh(allyl)(CO) → Rh(CO) + allyl⁻", "note": "ωB97M-V is 0.36 eV from CCSD(T) for this value, so the main value is unsure.", "ωB97M-V": 2.22, "PBE0-D3(BJ)": 2.41, "r²SCAN-D4": 2.58, "B2GP-PLYP-D3(BJ)": 2.6, "CCSD(T)": 2.59}, {"member": "e⁻ + Ir(allyl)(CO) → Ir(CO) + allyl⁻", "ωB97M-V": 2.39, "PBE0-D3(BJ)": 2.55, "r²SCAN-D4": 2.54, "B2GP-PLYP-D3(BJ)": 2.67, "CCSD(T)": 2.55}], "agreement": {"margin": 0.05, "all methods": {"on_each_member's_sign": {"agree": 5, "disagree": 0}, "on_each_pair's_order": {"agree": 4, "disagree": 3, "too_close_to_tell": 3}}, "PBE0-D3(BJ) against ωB97M-V": {"on_each_member's_sign": {"agree": 5, "disagree": 0}, "on_each_pair's_order": {"agree": 5, "disagree": 1, "too_close_to_tell": 4}, "mean_difference": 0.106, "mean_absolute_difference_as_percent_of_the_mean_size": 4.6, "mean_absolute_difference_in_changes_between_members_as_percent_of_their_mean_size": 62.7}, "r²SCAN-D4 against ωB97M-V": {"on_each_member's_sign": {"agree": 5, "disagree": 0}, "on_each_pair's_order": {"agree": 4, "disagree": 3, "too_close_to_tell": 3}, "mean_difference": 0.16, "mean_absolute_difference_as_percent_of_the_mean_size": 6.9, "mean_absolute_difference_in_changes_between_members_as_percent_of_their_mean_size": 110.7}, "B2GP-PLYP-D3(BJ) against ωB97M-V": {"on_each_member's_sign": {"agree": 5, "disagree": 0}, "on_each_pair's_order": {"agree": 8, "disagree": 0, "too_close_to_tell": 2}, "mean_difference": 0.318, "mean_absolute_difference_as_percent_of_the_mean_size": 13.7, "mean_absolute_difference_in_changes_between_members_as_percent_of_their_mean_size": 80.0}, "CCSD(T) against ωB97M-V": {"on_each_member's_sign": {"agree": 5, "disagree": 0}, "on_each_pair's_order": {"agree": 7, "disagree": 0, "too_close_to_tell": 3}, "mean_difference": 0.226, "mean_absolute_difference_as_percent_of_the_mean_size": 9.8, "mean_absolute_difference_in_changes_between_members_as_percent_of_their_mean_size": 61.3}}}, {"quantity": "the threshold at 0 K of dissociative ionisation, in eV", "methods_and_checks": ["A threshold is the least energy that an electron has to bring for the parts at rest, with no barrier or resonance calculated, and a negative one means that the step gives out energy. Single points in PySCF, in a triple-zeta basis with diffuse functions (quadruple zeta for CCSD(T)), on ωB97X-D3(BJ) structures, with a shared spin–orbit shift and, unless the value is vertical, zero-point energy. A member may never have been made. Each ion has the lowest form that any start reached. Other isomers weren't searched for, and may lie lower. The check that follows covers only the members that are marked as within it. On 16 measured thresholds of dissociative ionisation (of halomethanes, three hydrides and three carbonyls), ωB97M-V is off by a mean of 0.25 eV (2.1%), which passes the limit of 3% that was set beforehand, as do its trends."], "members": [{"member": "e⁻ + Mo(allyl)(CO) → Mo(CO)⁺ + allyl + 2 e⁻", "note": "CCSD(T) is unsure, since its triples move it by 0.97 eV for this value. The quartet of Mo(allyl)(CO) lies too close to its doublet to be sure of its spin. Its own record has more doubts.", "ωB97M-V": 9.06, "PBE0-D3(BJ)": 9.33, "r²SCAN-D4": 9.42, "B2GP-PLYP-D3(BJ)": 9.58, "CCSD(T)": 9.41}, {"member": "e⁻ + Ru(allyl)(CO) → Ru(CO)⁺ + allyl + 2 e⁻", "note": "CCSD(T) is unsure, since its triples move it by 0.76 eV for this value.", "ωB97M-V": 10.24, "PBE0-D3(BJ)": 10.4, "r²SCAN-D4": 10.58, "B2GP-PLYP-D3(BJ)": 10.7, "CCSD(T)": 10.54}, {"member": "e⁻ + Co(allyl)(CO) → Co(CO)⁺ + allyl + 2 e⁻", "note": "ωB97M-V is 0.53 eV from CCSD(T) for this value, so the main value is unsure. CCSD(T) is unsure, since its triples move it by 0.74 eV for this value.", "ωB97M-V": 9.26, "PBE0-D3(BJ)": 9.47, "r²SCAN-D4": 9.97, "B2GP-PLYP-D3(BJ)": 9.57, "CCSD(T)": 9.79}, {"member": "e⁻ + Rh(allyl)(CO) → Rh(CO)⁺ + allyl + 2 e⁻", "note": "ωB97M-V is 0.53 eV from CCSD(T) for this value, so the main value is unsure. CCSD(T) is unsure, since its triples move it by 0.88 eV for this value.", "ωB97M-V": 10.39, "PBE0-D3(BJ)": 10.6, "r²SCAN-D4": 10.86, "B2GP-PLYP-D3(BJ)": 11.04, "CCSD(T)": 10.92}, {"member": "e⁻ + Ir(allyl)(CO) → Ir(CO)⁺ + allyl + 2 e⁻", "note": "ωB97M-V is 0.41 eV from CCSD(T) for this value, so the main value is unsure. CCSD(T) is unsure, since its triples move it by 0.70 eV for this value.", "ωB97M-V": 11.29, "PBE0-D3(BJ)": 11.52, "r²SCAN-D4": 11.61, "B2GP-PLYP-D3(BJ)": 11.9, "CCSD(T)": 11.7}], "agreement": {"margin": 0.05, "all methods": {"on_each_member's_sign": {"agree": 5, "disagree": 0}, "on_each_pair's_order": {"agree": 9, "disagree": 0, "too_close_to_tell": 1}}, "PBE0-D3(BJ) against ωB97M-V": {"on_each_member's_sign": {"agree": 5, "disagree": 0}, "on_each_pair's_order": {"agree": 10, "disagree": 0}, "mean_difference": 0.216, "mean_absolute_difference_as_percent_of_the_mean_size": 2.1, "mean_absolute_difference_in_changes_between_members_as_percent_of_their_mean_size": 4.3}, "r²SCAN-D4 against ωB97M-V": {"on_each_member's_sign": {"agree": 5, "disagree": 0}, "on_each_pair's_order": {"agree": 10, "disagree": 0}, "mean_difference": 0.44, "mean_absolute_difference_as_percent_of_the_mean_size": 4.4, "mean_absolute_difference_in_changes_between_members_as_percent_of_their_mean_size": 16.3}, "B2GP-PLYP-D3(BJ) against ωB97M-V": {"on_each_member's_sign": {"agree": 5, "disagree": 0}, "on_each_pair's_order": {"agree": 9, "disagree": 0, "too_close_to_tell": 1}, "mean_difference": 0.51, "mean_absolute_difference_as_percent_of_the_mean_size": 5.1, "mean_absolute_difference_in_changes_between_members_as_percent_of_their_mean_size": 14.8}, "CCSD(T) against ωB97M-V": {"on_each_member's_sign": {"agree": 5, "disagree": 0}, "on_each_pair's_order": {"agree": 10, "disagree": 0}, "mean_difference": 0.424, "mean_absolute_difference_as_percent_of_the_mean_size": 4.2, "mean_absolute_difference_in_changes_between_members_as_percent_of_their_mean_size": 11.4}}}, {"quantity": "the threshold at 0 K of dissociative attachment, with the electron on what remains, in eV", "methods_and_checks": ["A threshold is the least energy that an electron has to bring for the parts at rest, with no barrier or resonance calculated, and a negative one means that the step gives out energy. Single points in PySCF, in a triple-zeta basis with diffuse functions (quadruple zeta for CCSD(T)), on ωB97X-D3(BJ) structures, with a shared spin–orbit shift and, unless the value is vertical, zero-point energy. A member may never have been made. Each ion has the lowest form that any start reached. Other isomers weren't searched for, and may lie lower. Thresholds of attachment aren't checked against measurements."], "members": [{"member": "e⁻ + Mo(allyl)(CO) → Mo(CO)⁻ + allyl", "note": "The methods disagree on the spin of Mo(CO)⁻: the doublet is lower in B2GP-PLYP-D3(BJ), by up to 0.11 eV. The relaxed Mo(CO)⁻ is taken as the quartet in every method. The quartet of Mo(allyl)(CO) lies too close to its doublet to be sure of its spin. Its own record has more doubts.", "ωB97M-V": 2.06, "PBE0-D3(BJ)": 2.12, "r²SCAN-D4": 2.03, "B2GP-PLYP-D3(BJ)": 2.58, "CCSD(T)": 2.1}, {"member": "e⁻ + Ru(allyl)(CO) → Ru(CO)⁻ + allyl", "note": "In the reference determinant of CCSD(T), Ru(CO)⁻ is a mixture of spins (⟨S²⟩ is 1.14, against 0.75 for a pure doublet), which makes CCSD(T) and B2GP-PLYP-D3(BJ) less sure.", "ωB97M-V": 1.93, "PBE0-D3(BJ)": 1.78, "r²SCAN-D4": 1.58, "B2GP-PLYP-D3(BJ)": 1.94, "CCSD(T)": 1.68}, {"member": "e⁻ + Co(allyl)(CO) → Co(CO)⁻ + allyl", "note": "In ωB97M-V, Co(CO)⁻ is a mixture of spins (⟨S²⟩ is 2.25, against 2.00 for a pure triplet), and no energy is corrected for that.", "ωB97M-V": 2.03, "PBE0-D3(BJ)": 1.88, "r²SCAN-D4": 1.69, "B2GP-PLYP-D3(BJ)": 2.12, "CCSD(T)": 1.89}, {"member": "e⁻ + Rh(allyl)(CO) → Rh(CO)⁻ + allyl", "ωB97M-V": 1.86, "PBE0-D3(BJ)": 1.64, "r²SCAN-D4": 1.5, "B2GP-PLYP-D3(BJ)": 1.49, "CCSD(T)": 1.6}, {"member": "e⁻ + Ir(allyl)(CO) → Ir(CO)⁻ + allyl", "note": "ωB97M-V is 0.40 eV from CCSD(T) for this value, so the main value is unsure.", "ωB97M-V": 1.99, "PBE0-D3(BJ)": 1.77, "r²SCAN-D4": 1.6, "B2GP-PLYP-D3(BJ)": 1.66, "CCSD(T)": 1.58}], "agreement": {"margin": 0.05, "all methods": {"on_each_member's_sign": {"agree": 5, "disagree": 0}, "on_each_pair's_order": {"agree": 6, "disagree": 1, "too_close_to_tell": 3}}, "PBE0-D3(BJ) against ωB97M-V": {"on_each_member's_sign": {"agree": 5, "disagree": 0}, "on_each_pair's_order": {"agree": 7, "disagree": 0, "too_close_to_tell": 3}, "mean_difference": -0.136, "mean_absolute_difference_as_percent_of_the_mean_size": 8.1, "mean_absolute_difference_in_changes_between_members_as_percent_of_their_mean_size": 126.0}, "r²SCAN-D4 against ωB97M-V": {"on_each_member's_sign": {"agree": 5, "disagree": 0}, "on_each_pair's_order": {"agree": 7, "disagree": 0, "too_close_to_tell": 3}, "mean_difference": -0.294, "mean_absolute_difference_as_percent_of_the_mean_size": 14.9, "mean_absolute_difference_in_changes_between_members_as_percent_of_their_mean_size": 148.0}, "B2GP-PLYP-D3(BJ) against ωB97M-V": {"on_each_member's_sign": {"agree": 5, "disagree": 0}, "on_each_pair's_order": {"agree": 7, "disagree": 1, "too_close_to_tell": 2}, "mean_difference": -0.016, "mean_absolute_difference_as_percent_of_the_mean_size": 13.4, "mean_absolute_difference_in_changes_between_members_as_percent_of_their_mean_size": 440.0}, "CCSD(T) against ωB97M-V": {"on_each_member's_sign": {"agree": 5, "disagree": 0}, "on_each_pair's_order": {"agree": 6, "disagree": 1, "too_close_to_tell": 3}, "mean_difference": -0.204, "mean_absolute_difference_as_percent_of_the_mean_size": 11.1, "mean_absolute_difference_in_changes_between_members_as_percent_of_their_mean_size": 204.0}}}]}